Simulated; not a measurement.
{"formula": "NaLiS", "space_group": "P4/nmm", "property": "lattice thermal conductivity", "of": {"temperature_K": 600}, "method": {"name": "the phonons' Boltzmann equation with three-phonon, four-phonon and isotope scattering, and wave-like tunnelling between branches, on forces from r²SCAN", "program": "The DFT code, phono3py 4.13 and FourPhonon 1.3, with our own scripts for the force constants", "known_error": "In our test of r²SCAN near 300 K on 7 crystals with such strongly damped phonons, it was typically a factor of 1.4 from the measured value, and mostly too low."}, "notes": ["The crystal is taken as perfectly ordered, and any mixing of its elements on one kind of site, as in a solid solution, would usually lower the conductivity, and greatly if their masses differ widely.", "The conductivity is a mean over directions, for the perfect lattice as it is at 0 K, whether or not that survives to this temperature.", "The force constants were fitted to the forces in 108 randomly displaced supercells, with Born charges found by perturbation theory with r²SCAN.", "The strongest bonds set the cubic forces' share, which says little of a loosely held atom.", "The carriers' medians are weighted by the heat that each mode carries, and that of the free path needn't be the product of the other two. These medians follow whichever modes still carry the heat, so more scattering can raise them.", "Branches are counted from the lowest at each wavevector.", "The phonons' mesh has 2,025 wavevectors, and a listed mode's share of the heat is that of all its equivalent wavevectors together. The modes nearest Γ also stand for the longer waves that the mesh misses, so their shares, and those of the lowest frequencies, depend on the mesh. The four-phonon rates are sampled at random, so the lifetime and share of a mode that is scattered mostly that way can be far off.", "Tunnelling between branches is in the conductivity, and is left out of the shares of the heat and of the medians.", "Wavevectors q are in the reciprocal axes of the conventional cell.", "The remaining notes are on the crystal's structure and ground state.", "The gap in r²SCAN is typically 20 to 30% too narrow, by our tests."], "caution": "Some of these results are doubtful; see the notes after them.", "values": {"conductivity_W_per_m_K": 2.0, "conductivity_by_axis_W_per_m_K": {"a": 2.1, "b": 2.1, "c": 1.7}, "isotopically_pure_conductivity_W_per_m_K": 2.0, "conductivity_in_100_nm_grains_W_per_m_K": 1.8, "conductivity_by_axis_within_one_100_nm_grain_W_per_m_K": {"a": 1.9, "b": 1.9, "c": 1.5}, "frequency_below_which_heat_is_carried_in_100_nm_grains_cm-1": {"50%": 106, "90%": 353}, "percent_of_heat_by_the_lowest_three_branches_in_100_nm_grains": 59, "lattice_thermal_diffusivity_mm2_per_s": 0.87, "isochoric_heat_capacity_MJ_per_m3_K": 2.3, "heat_carriers": {"median_free_path_nm": 4.1, "median_speed_km_per_s": 3.2, "median_lifetime_ps": 1.2, "percent_of_heat_capacity_that_carries_half_the_heat": 2.3}, "frequency_below_which_heat_is_carried_cm-1": {"50%": 95, "90%": 337}, "percent_of_heat_by_frequency_cm-1": {"0 to 50": 28, "50 to 100": 25, "100 to 150": 17, "150 to 200": 14, "200 to 250": 4, "250 to 300": 0, "300 to 350": 2, "350 to 400": 6, "over 400": 4}, "percent_of_heat_by_branch": {"1": 15, "2": 26, "3": 23, "4": 3, "5": 4, "6": 1, "7 to 18": 28}, "modes_that_carry_the_most_heat": [{"branch": 3, "at": "q = (1/15, 0, 0)", "equivalent_wavevectors": 4, "frequency_cm-1": 35, "speed_km_per_s": 6.3, "lifetime_ps": 14, "percent_of_heat": 4.6}, {"branch": 2, "at": "q = (1/15, 0, 1/9)", "equivalent_wavevectors": 8, "frequency_cm-1": 28, "speed_km_per_s": 3.5, "lifetime_ps": 17, "percent_of_heat": 2.9}, {"branch": 3, "at": "q = (1/15, 0, 1/9)", "equivalent_wavevectors": 8, "frequency_cm-1": 49, "speed_km_per_s": 6.1, "lifetime_ps": 4.5, "percent_of_heat": 2.4}, {"branch": 2, "at": "q = (1/15, 1/15, 0)", "equivalent_wavevectors": 4, "frequency_cm-1": 33, "speed_km_per_s": 4.1, "lifetime_ps": 19, "percent_of_heat": 2.4}, {"branch": 2, "at": "q = (1/15, 1/15, 1/9)", "equivalent_wavevectors": 8, "frequency_cm-1": 39, "speed_km_per_s": 4.0, "lifetime_ps": 8.6, "percent_of_heat": 1.8}, {"branch": 3, "at": "q = (0, 0, 1/9)", "equivalent_wavevectors": 2, "frequency_cm-1": 33, "speed_km_per_s": 5.8, "lifetime_ps": 12, "percent_of_heat": 1.8}, {"branch": 2, "at": "q = (1/15, 0, 0)", "equivalent_wavevectors": 4, "frequency_cm-1": 21, "speed_km_per_s": 3.8, "lifetime_ps": 12, "percent_of_heat": 1.4}, {"branch": 3, "at": "q = (1/15, 1/15, 1/9)", "equivalent_wavevectors": 8, "frequency_cm-1": 57, "speed_km_per_s": 5.7, "lifetime_ps": 2.6, "percent_of_heat": 1.1}], "heat_capacity_weighted_anharmonic_linewidth_percent_of_frequency": 7.1, "that_linewidth_without_four_phonon_scattering_percent": 4.0, "cubic_forces_at_classical_thermal_displacements_percent_of_harmonic": 29, "four_phonon_percent_of_heat_carrying_phonons_scattering": 28, "tunnelling_percent_of_conductivity": 15}, "structure": {"origin_choice": 2, "cell": {"a": 4.011, "c": 6.495}, "sites": [["Na", "2c", 0.25, 0.25, 0.3509], ["Li", "2a", 0.75, 0.25, 0], ["S", "2c", 0.25, 0.25, 0.783]], "relaxed_in": "r²SCAN", "starting_structure": "a calculated one from the Materials Project"}, "ground_state": {"method": "r²SCAN", "program": "dft", "energy_above_hull_meV_per_atom": 0, "magnetic_order": "none"}, "notes_on_the_results": {"notes": ["The conductivity would be 54% higher without four-phonon scattering, and 1% lower in the relaxation-time approximation.", "Our own correction for the longest sound waves, which phono3py's mesh samples poorly, gives 8% of the conductivity.", "The grains' walls are taken to scatter every phonon. The conductivity in grains includes 0.30 W/(m K) of tunnelling, which was calculated again with the walls' scattering added to the modes' widths. The values by axis within one grain include tunnelling.", "Tunnelling isn't calculated again for the mean values without four-phonon scattering and with one isotope of each element, but is held at 0.30 W/(m K).", "By the fitted force constants, the lowest optical mode at Γ is 140 cm⁻¹, moving the atoms mostly perpendicular to c, with 91% of its kinetic energy on Na; and the lowest mode of the waves that double the cell, at Z, is 73 cm⁻¹, moving the atoms mostly perpendicular to c, with 66% of its kinetic energy on S, 19% on Na and 15% on Li. A mode can be low because its atoms are heavy, so these shares needn't show which atom is held most loosely.", "At 600 K its phonons are strongly damped. Heat then also shifts their frequencies, which is left out, and can change the value by a third or more.", "A separate calculation of its harmonic spectrum, by frozen waves, found no imaginary mode at its own wavevectors."]}, "run_times": {"this_property": ["Drawing of randomly displaced supercells: 1 s on 4 vCPUs (Intel Xeon).", "r²SCAN single point, 110 runs: from 7 s (18 atoms, 18 k-points) to 19 s (18 atoms, 48 k-points) on 4 vCPUs (AMD EPYC), summing to 20 min.", "r²SCAN single point, 2 runs (30 atoms, 3×3×3 k-mesh): 7 to 9 s each on 16 vCPUs (AMD EPYC).", "r²SCAN DFPT permittivity and Born charges with their ground state (6 atoms, 96 k-points, further k-points of its own for the field's response): 13 s on 4 vCPUs (AMD EPYC).", "phono3py and FourPhonon, phonon Boltzmann transport with three-phonon scattering and randomly sampled four-phonon processes, after a fit of force constants to given forces (6 atoms, 2,025 three-phonon q-points): 5.0 min on 16 vCPUs (AMD EPYC).", "Together these used 2.8 vCPU-hours."]}}